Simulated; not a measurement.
{"formula": "CsHgF3", "space_group": "Pm-3m", "property": "surface energy and band edges", "of": {"face": "(1 1 0)", "termination": "half a plane of F, with CsHgF at 1.62 Å beneath it as cut"}, "method": {"name": "r²SCAN on a slab, with HSE06 for the band edges that are marked so", "program": "dft", "known_error": "In our tests on ten faces, ionisation energies were on average 0.4 eV off in HSE06 and 0.8 in r²SCAN, and up to 1.1 and 1.7 too low (MgO), and seven faces' affinities 0.3 and 0.4 eV off on average, and up to 0.9 and 1.2; the surface energy is untested."}, "notes": ["The band edges are the crystal's own, and leave out the face's states in the gap.", "The cut leaves half of one plane on each side, and a face that ends in a whole plane can have very different values.", "The cut breaks 20.2 Cs–F (3.24 Å) and 6.7 Hg–F (2.29 Å) bonds per nm², for the two new faces together.", "The slab is bare and stoichiometric. A learned potential (PET-OMat) chose its cut and starting positions, from which r²SCAN relaxed it, with its middle held. A reconstruction may have been missed.", "The remaining notes are on the crystal's structure and ground state.", "The gap of a halide in r²SCAN is typically 25 to 35% too narrow, by our tests.", "With spin–orbit coupling a gap in r²SCAN is usually too narrow, so it needn't be nearer the real one than the gap without."], "structure": {"cell": {"a": 4.586}, "sites": [["Cs", "1a", 0, 0, 0], ["Hg", "1b", 0.5, 0.5, 0.5], ["F", "3c", 0, 0.5, 0.5]], "relaxed_in": "r²SCAN", "starting_structure": "a measured one from the Crystallography Open Database", "slab": {"atoms": 35, "thickness_A": 22.7, "surface_cell": {"a": 4.59, "b": 6.49, "gamma": 90.0}}}, "values": {"surface_energy_J_per_m2": 0.34, "ionisation_energy_eV": 6.85, "electron_affinity_eV": 5.62, "ionisation_energy_hse06_eV": 7.67, "electron_affinity_hse06_eV": 5.24, "gap_at_face_eV": 1.09, "filled_surface_states_above_valence_top_eV": 0.14, "tensile_surface_stress_averaged_over_directions_N_per_m": -0.2, "outer_atoms_move_out_from_slab_middle_A": {"F": -0.38}}, "ground_state": {"method": "r²SCAN", "program": "dft", "energy_above_hull_meV_per_atom": 0, "magnetic_order": "none"}, "notes_on_the_results": {"notes": ["The values leave out spin–orbit coupling, which takes the crystal's gap from 1.23 to 1.11 eV, and can move both band edges."]}, "run_times": {"this_property": ["The learned potential PET-OMat, first guess at the structure, which DFT may not use (5 atoms): 10 s on 4 vCPUs (AMD EPYC).", "The learned potential PET-OMat, screening and relaxations of candidate slabs, 3 runs (at most 128 atoms): from 41 s (1 face) to 3.2 min (7 faces) on 16 vCPUs (Intel Xeon), summing to 5.0 min.", "r²SCAN single point, 8 runs (cell with vacuum): from 18 s (50 atoms, 16 k-points) to 52 s (90 atoms, 6 k-points) on 16 vCPUs (AMD EPYC), summing to 3.8 min.", "r²SCAN single point, 9 runs: from 5 s (5 atoms, 160 k-points) to 75 s (30 atoms, 15 k-points, cell with vacuum) on 4 vCPUs, summing to 4.3 min.", "r²SCAN relaxation in a fixed cell, 8 runs (cell with vacuum): from 16 s (25 atoms, 12 k-points, 5 steps) to 80 s (90 atoms, 4 k-points, 6 steps) on 16 vCPUs (AMD EPYC), summing to 4.4 min.", "r²SCAN single point with band energies, 4 runs (cell with vacuum): from 44 s (50 atoms, 15 k-points, bands at 18 k-points) to 2.4 min (90 atoms, 6 k-points, bands at 12 k-points) on 16 vCPUs (AMD EPYC), summing to 4.9 min.", "r²SCAN single point with band energies, 2 runs (5 atoms, bands at 1 k-point): 4 s (5×5×5 k-mesh) and 5 s (256 k-points) on 4 vCPUs (AMD EPYC).", "HSE06 single point (5 atoms, 256 k-points): 8 s on 16 vCPUs (AMD EPYC).", "HSE06 single point, 4 runs (cell with vacuum): from 23 s (30 atoms, 4 k-points) to 2.6 min (60 atoms, 4 k-points) on 16 vCPUs (AMD EPYC), summing to 4.3 min.", "Together these used 6.3 vCPU-hours.", "These runs were for 4 cuts of its faces together."]}}